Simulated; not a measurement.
{"series": "Ions by the loss of X from P(OSiMe3)X2, in the gas", "what_changes": "the ligand X", "about": "These values are gathered from the members' own records, and the series may have further members that aren't given here. A pair of members is compared in the methods that have both. The methods disagree on it if two put it in opposite orders, each by more than any stated margin, and it's otherwise too close to tell if one is within that margin. Signs are counted likewise. A percentage is null where the mean size is within the margin. Agreement between methods doesn't show that they're right.", "quantities": [{"quantity": "the threshold at 0 K of dissociative attachment, with the electron on what is lost, in eV", "methods_and_checks": ["A threshold is the least energy that an electron has to bring for the parts at rest, with no barrier or resonance calculated, and a negative one means that the step gives out energy. Single points in PySCF, in a triple-zeta basis with diffuse functions (quadruple zeta for CCSD(T)), on ωB97X-D3(BJ) structures, with a shared spin–orbit shift and, unless the value is vertical, zero-point energy. A member may never have been made. Each ion has the lowest form that any start reached. Other isomers weren't searched for, and may lie lower. Thresholds of attachment aren't checked against measurements."], "members": [{"member": "e⁻ + PH2(OSiMe3) → PH(OSiMe3) + H⁻ (X = H)", "ωB97M-V": 2.49, "PBE0-D3(BJ)": 2.52, "r²SCAN-D4": 2.42, "B2GP-PLYP-D3(BJ)": 2.64, "CCSD(T)": 2.53}, {"member": "e⁻ + PMe2(OSiMe3) → PMe(OSiMe3) + CH3⁻ (X = Me)", "ωB97M-V": 3.05, "PBE0-D3(BJ)": 3.05, "r²SCAN-D4": 2.91, "B2GP-PLYP-D3(BJ)": 3.02, "CCSD(T)": 3.02}, {"member": "e⁻ + PCl2(OSiMe3) → PCl(OSiMe3) + Cl⁻ (X = Cl)", "ωB97M-V": 0.0, "PBE0-D3(BJ)": -0.03, "r²SCAN-D4": -0.08, "B2GP-PLYP-D3(BJ)": -0.07, "CCSD(T)": -0.04}], "agreement": {"margin": 0.05, "all methods": {"on_each_member's_sign": {"agree": 2, "disagree": 0, "too_close_to_tell": 1}, "on_each_pair's_order": {"agree": 3, "disagree": 0}}, "PBE0-D3(BJ) against ωB97M-V": {"on_each_member's_sign": {"agree": 2, "disagree": 0, "too_close_to_tell": 1}, "on_each_pair's_order": {"agree": 3, "disagree": 0}, "mean_difference": 0.0, "mean_absolute_difference_as_percent_of_the_mean_size": 1.1, "mean_absolute_difference_in_changes_between_members_as_percent_of_their_mean_size": 2.0}, "r²SCAN-D4 against ωB97M-V": {"on_each_member's_sign": {"agree": 2, "disagree": 0, "too_close_to_tell": 1}, "on_each_pair's_order": {"agree": 3, "disagree": 0}, "mean_difference": -0.0967, "mean_absolute_difference_as_percent_of_the_mean_size": 5.2, "mean_absolute_difference_in_changes_between_members_as_percent_of_their_mean_size": 2.3}, "B2GP-PLYP-D3(BJ) against ωB97M-V": {"on_each_member's_sign": {"agree": 2, "disagree": 0, "too_close_to_tell": 1}, "on_each_pair's_order": {"agree": 3, "disagree": 0}, "mean_difference": 0.0167, "mean_absolute_difference_as_percent_of_the_mean_size": 4.5, "mean_absolute_difference_in_changes_between_members_as_percent_of_their_mean_size": 7.2}, "CCSD(T) against ωB97M-V": {"on_each_member's_sign": {"agree": 2, "disagree": 0, "too_close_to_tell": 1}, "on_each_pair's_order": {"agree": 3, "disagree": 0}, "mean_difference": -0.01, "mean_absolute_difference_as_percent_of_the_mean_size": 2.0, "mean_absolute_difference_in_changes_between_members_as_percent_of_their_mean_size": 2.6}}}, {"quantity": "the threshold at 0 K of dissociative ionisation, in eV", "methods_and_checks": ["A threshold is the least energy that an electron has to bring for the parts at rest, with no barrier or resonance calculated, and a negative one means that the step gives out energy. Single points in PySCF, in a triple-zeta basis with diffuse functions (quadruple zeta for CCSD(T)), on ωB97X-D3(BJ) structures, with a shared spin–orbit shift and, unless the value is vertical, zero-point energy. A member may never have been made. Each ion has the lowest form that any start reached. Other isomers weren't searched for, and may lie lower. The check that follows covers only the members that are marked as within it. On 16 measured thresholds of dissociative ionisation (of halomethanes, three hydrides and three carbonyls), ωB97M-V is off by a mean of 0.25 eV (2.1%), which passes the limit of 3% that was set beforehand, as do its trends."], "members": [{"member": "e⁻ + PH2(OSiMe3) → PH(OSiMe3)⁺ + H + 2 e⁻ (X = H)", "ωB97M-V": 10.59, "PBE0-D3(BJ)": 10.64, "r²SCAN-D4": 10.69, "B2GP-PLYP-D3(BJ)": 10.57, "CCSD(T)": 10.68}, {"member": "e⁻ + PMe2(OSiMe3) → PMe(OSiMe3)⁺ + CH3 + 2 e⁻ (X = Me)", "ωB97M-V": 9.8, "PBE0-D3(BJ)": 9.85, "r²SCAN-D4": 9.7, "B2GP-PLYP-D3(BJ)": 9.78, "CCSD(T)": 9.9}, {"member": "e⁻ + PCl2(OSiMe3) → PCl(OSiMe3)⁺ + Cl + 2 e⁻ (X = Cl)", "ωB97M-V": 10.57, "PBE0-D3(BJ)": 10.66, "r²SCAN-D4": 10.67, "B2GP-PLYP-D3(BJ)": 10.52, "CCSD(T)": 10.59}], "agreement": {"margin": 0.05, "all methods": {"on_each_member's_sign": {"agree": 3, "disagree": 0}, "on_each_pair's_order": {"agree": 2, "disagree": 0, "too_close_to_tell": 1}}, "PBE0-D3(BJ) against ωB97M-V": {"on_each_member's_sign": {"agree": 3, "disagree": 0}, "on_each_pair's_order": {"agree": 2, "disagree": 0, "too_close_to_tell": 1}, "mean_difference": 0.0633, "mean_absolute_difference_as_percent_of_the_mean_size": 0.6, "mean_absolute_difference_in_changes_between_members_as_percent_of_their_mean_size": 5.1}, "r²SCAN-D4 against ωB97M-V": {"on_each_member's_sign": {"agree": 3, "disagree": 0}, "on_each_pair's_order": {"agree": 2, "disagree": 0, "too_close_to_tell": 1}, "mean_difference": 0.0333, "mean_absolute_difference_as_percent_of_the_mean_size": 1.0, "mean_absolute_difference_in_changes_between_members_as_percent_of_their_mean_size": 25.3}, "B2GP-PLYP-D3(BJ) against ωB97M-V": {"on_each_member's_sign": {"agree": 3, "disagree": 0}, "on_each_pair's_order": {"agree": 2, "disagree": 0, "too_close_to_tell": 1}, "mean_difference": -0.03, "mean_absolute_difference_as_percent_of_the_mean_size": 0.3, "mean_absolute_difference_in_changes_between_members_as_percent_of_their_mean_size": 3.8}, "CCSD(T) against ωB97M-V": {"on_each_member's_sign": {"agree": 3, "disagree": 0}, "on_each_pair's_order": {"agree": 2, "disagree": 0, "too_close_to_tell": 1}, "mean_difference": 0.07, "mean_absolute_difference_as_percent_of_the_mean_size": 0.7, "mean_absolute_difference_in_changes_between_members_as_percent_of_their_mean_size": 10.1}}}, {"quantity": "the threshold at 0 K of dissociative attachment, with the electron on what remains, in eV", "methods_and_checks": ["A threshold is the least energy that an electron has to bring for the parts at rest, with no barrier or resonance calculated, and a negative one means that the step gives out energy. Single points in PySCF, in a triple-zeta basis with diffuse functions (quadruple zeta for CCSD(T)), on ωB97X-D3(BJ) structures, with a shared spin–orbit shift and, unless the value is vertical, zero-point energy. A member may never have been made. Each ion has the lowest form that any start reached. Other isomers weren't searched for, and may lie lower. Thresholds of attachment aren't checked against measurements."], "members": [{"member": "e⁻ + PH2(OSiMe3) → PH(OSiMe3)⁻ + H (X = H)", "ωB97M-V": 2.35, "PBE0-D3(BJ)": 2.33, "r²SCAN-D4": 2.32, "B2GP-PLYP-D3(BJ)": 2.36, "CCSD(T)": 2.31}, {"member": "e⁻ + PMe2(OSiMe3) → PMe(OSiMe3)⁻ + CH3 (X = Me)", "ωB97M-V": 2.47, "PBE0-D3(BJ)": 2.49, "r²SCAN-D4": 2.31, "B2GP-PLYP-D3(BJ)": 2.45, "CCSD(T)": 2.39}, {"member": "e⁻ + PCl2(OSiMe3) → PCl(OSiMe3)⁻ + Cl (X = Cl)", "ωB97M-V": 2.55, "PBE0-D3(BJ)": 2.62, "r²SCAN-D4": 2.63, "B2GP-PLYP-D3(BJ)": 2.52, "CCSD(T)": 2.42}], "agreement": {"margin": 0.05, "all methods": {"on_each_member's_sign": {"agree": 3, "disagree": 0}, "on_each_pair's_order": {"agree": 1, "disagree": 0, "too_close_to_tell": 2}}, "PBE0-D3(BJ) against ωB97M-V": {"on_each_member's_sign": {"agree": 3, "disagree": 0}, "on_each_pair's_order": {"agree": 3, "disagree": 0}, "mean_difference": 0.0233, "mean_absolute_difference_as_percent_of_the_mean_size": 1.5, "mean_absolute_difference_in_changes_between_members_as_percent_of_their_mean_size": 45.0}, "r²SCAN-D4 against ωB97M-V": {"on_each_member's_sign": {"agree": 3, "disagree": 0}, "on_each_pair's_order": {"agree": 2, "disagree": 0, "too_close_to_tell": 1}, "mean_difference": -0.0367, "mean_absolute_difference_as_percent_of_the_mean_size": 3.7, "mean_absolute_difference_in_changes_between_members_as_percent_of_their_mean_size": 120.0}, "B2GP-PLYP-D3(BJ) against ωB97M-V": {"on_each_member's_sign": {"agree": 3, "disagree": 0}, "on_each_pair's_order": {"agree": 3, "disagree": 0}, "mean_difference": -0.0133, "mean_absolute_difference_as_percent_of_the_mean_size": 0.8, "mean_absolute_difference_in_changes_between_members_as_percent_of_their_mean_size": 20.0}, "CCSD(T) against ωB97M-V": {"on_each_member's_sign": {"agree": 3, "disagree": 0}, "on_each_pair's_order": {"agree": 2, "disagree": 0, "too_close_to_tell": 1}, "mean_difference": -0.0833, "mean_absolute_difference_as_percent_of_the_mean_size": 3.4, "mean_absolute_difference_in_changes_between_members_as_percent_of_their_mean_size": 45.0}}}]}